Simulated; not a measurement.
{"formula": "Sr3Mn2O5Cl2", "space_group": "I4/mmm", "property": "Bader charges", "method": {"name": "r²SCAN+U (U = 1.7 eV on Mn), with Bader's analysis of the density", "program": "our DFT code", "known_error": "In our tests on over 100 crystals, our DFT code's and VASP's mean charges of an element differed by 0.01 e in the median, and by about 0.3 e at most, in perchlorates, where our DFT code's match a calculation with all the electrons."}, "notes": ["Sites are numbered by element in the order of the structure's list, and are given only where an element's atoms differ by 0.05 e or more.", "A Bader charge is not an oxidation state: in a salt it's usually smaller, and in an alloy it also counts how the atoms share the space.", "Our own script averages the atoms' charges, and gives any maximum of the density on a bond between two like atoms of a non-metal or metalloid to those atoms.", "Electrons between the atoms, as in an electride, count as an atom's unless the density has a maximum there.", "The remaining notes are on the crystal's structure and ground state.", "r²SCAN+U can choose the wrong magnetic order, or give one to a crystal that really has none."], "caution": "The crystal's structure or ground state is in some doubt; see the notes after the results.", "values": {"mean_charges_e": {"Sr": 1.61, "Mn": 1.74, "O": -1.33, "Cl": -0.82}, "charges_of_unlike_sites_e": {"Sr1": 1.64, "Sr2": 1.59, "O1": -1.28, "O2": -1.34}, "mean_basin_volumes_Å3": {"Sr": 16.4, "Mn": 8.2, "O": 13.0, "Cl": 27.7}}, "structure": {"cell": {"a": 3.955, "c": 23.821}, "sites": [["Sr", "2a", 0, 0, 0], ["Sr", "4e", 0, 0, 0.1553], ["Mn", "4e", 0, 0, 0.4195], ["O", "2b", 0, 0, 0.5], ["O", "8g", 0, 0.5, 0.0887], ["Cl", "4e", 0, 0, 0.2963]], "relaxed_in": "r²SCAN+U (U = 1.7 eV on Mn)", "starting_structure": "a guess, made by putting other elements into another crystal's structure, and relaxing or resizing it with learned potentials"}, "ground_state": {"method": "r²SCAN+U", "program": "our DFT code", "energy_above_hull_meV_per_atom": 1, "magnetic_order": "ferromagnetic", "kind_of_order_is_decided_in_this_method": false}, "notes_on_the_results": {"notes": ["The remaining notes are on the crystal's structure and ground state.", "The magnetic order is undecided, since the lowest states are too close to rank with confidence.", "The Mn ions lie on a symmetry axis and, by a rough count from the net moment, may have their d level partly filled, and no run started from a Jahn–Teller distortion that alternates from ion to ion. So r²SCAN+U could have missed a gap that needs such a distortion, or an order of the orbitals or charges.", "The crystal comes out as a metal with its U, which suits insulators: a U favours moments, and an order of charges or orbitals that would open a gap can be missed."]}, "run_times": {"this_property": ["Our DFT code, r²SCAN+U single point with Bader charges (12 atoms, 675 k-points, spin-polarised): 31 s on 16 vCPUs (Intel Xeon)."]}}